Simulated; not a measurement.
{"formula": "Co5Ni", "space_group": "P-62m", "property": "Bader charges", "method": {"name": "r²SCAN, with Bader's analysis of the density", "program": "our DFT code", "known_error": "In our tests on over 100 crystals, our DFT code's and VASP's mean charges of an element differed by 0.01 e in the median, and by about 0.3 e at most, in perchlorates, where our DFT code's match a calculation with all the electrons."}, "notes": ["A Bader charge is not an oxidation state: in a salt it's usually smaller, and in an alloy it also counts how the atoms share the space.", "Our own script averages the atoms' charges, and gives any maximum of the density on a bond between two like atoms of a non-metal or metalloid to those atoms.", "Electrons between the atoms, as in an electride, count as an atom's unless the density has a maximum there.", "The remaining notes are on the crystal's structure and ground state.", "r²SCAN puts the magnetic metals Cr, Fe and Co too low in energy beside many of their compounds, so one that has been made can seem unstable, most of all where that element is among its competing phases.", "r²SCAN can give a metal moments that are too large, or that the real one lacks, and can choose the wrong order."], "values": {"mean_charges_e": {"Co": 0.04, "Ni": -0.18}, "mean_basin_volumes_Å3": {"Co": 10.6, "Ni": 10.8}}, "structure": {"cell": {"a": 4.286, "c": 3.997}, "sites": [["Co", "2c", "1/3", "2/3", 0], ["Co", "3g", 0.3331, 0, 0.5], ["Ni", "1a", 0, 0, 0]], "relaxed_in": "r²SCAN", "starting_structure": "a calculated one from the Alexandria database"}, "ground_state": {"method": "r²SCAN", "program": "our DFT code", "energy_above_hull_meV_per_atom": 23, "magnetic_order": "ferromagnetic"}, "run_times": {"this_property": ["Our DFT code, r²SCAN single point with Bader charges (6 atoms, 1,872 k-points, spin-polarised): 92 s on 4 vCPUs (AMD EPYC)."]}}